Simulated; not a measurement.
{"formula": "Sr3PtGa10O20", "space_group": "C2/m", "property": "electronic permittivity and Born charges", "method": {"name": "HSE06 perturbation theory, with the ions held, on the structure from r²SCAN", "program": "dft", "known_error": "In our tests of HSE06 on 19 crystals without moments, the electronic permittivity was typically 2% from the measured one, and at worst 35% too low."}, "notes": ["The indices and the reflectance, at normal incidence, hold well below the gap and above the vibrations, and the polarisability is by Clausius and Mossotti's relation. A single permittivity is a mean over directions, and the single index and the reflectance follow from the mean electronic permittivity. The principal indices are listed lowest first, and the birefringence is their spread.", "Tensors have x along a and y in the plane of a and b, and a Born tensor is that of the atom at its site's listed position, with a row for each direction of the field. An element's sites are numbered in the structure's order.", "The structure's stability wasn't tested in HSE06.", "The values leave out spin–orbit coupling.", "The remaining notes are on the crystal's structure and ground state.", "In our tests on compounds of Rh, Ir, Pd, Pt or Au with oxygen or a halogen, the gap in r²SCAN was typically 30 to 50% narrower than HSE06's, which may itself be too wide."], "values": {"electronic_permittivity": 3.37, "refractive_index": 1.83, "principal_refractive_indices": [1.795, 1.839, 1.871], "birefringence": 0.076, "reflectance_below_the_gap": 0.087, "electronic_polarisability_Å3_per_formula_unit": 46.5, "electronic_permittivity_tensor": [[3.24, 0, -0.07], [0, 3.38, 0], [-0.07, 0, 3.48]], "born_charges_e": [{"site": "Sr1", "mean": 2.63, "tensor": [[2.69, 0, 0.26], [0, 2.45, 0], [0.22, 0, 2.75]]}, {"site": "Sr2", "mean": 2.56, "tensor": [[2.67, 0, 0.08], [0, 2.34, 0], [0.21, 0, 2.68]]}, {"site": "Pt", "mean": 2.62, "tensor": [[2.38, 0, -0.68], [0, 2.68, 0], [-0.52, 0, 2.79]]}, {"site": "Ga1", "mean": 3.19, "tensor": [[2.84, 0, -0.66], [0, 3.12, 0], [-0.52, 0, 3.62]]}, {"site": "Ga2", "mean": 2.81, "tensor": [[2.7, -0.26, 0.43], [-0.22, 2.92, -0.31], [0.01, 0, 2.81]]}, {"site": "Ga3", "mean": 2.8, "tensor": [[2.72, -0.15, -0.18], [-0.1, 2.95, 0.11], [-0.01, -0.18, 2.75]]}, {"site": "O1", "mean": -2.03, "tensor": [[-1.55, 0, -0.18], [0, -2.6, 0], [-0.17, 0, -1.92]]}, {"site": "O2", "mean": -1.88, "tensor": [[-1.47, 0, -0.04], [0, -1.49, 0], [-0.02, 0, -2.68]]}, {"site": "O3", "mean": -1.84, "tensor": [[-1.69, 0.8, -0.11], [0.79, -1.88, 0.07], [0.07, 0.02, -1.94]]}, {"site": "O4", "mean": -2.06, "tensor": [[-2.05, 0.53, 0.34], [0.49, -2.16, 0.35], [0.27, 0.45, -1.96]]}, {"site": "O5", "mean": -2.02, "tensor": [[-1.66, 0.28, 0.3], [0.17, -2.18, -0.3], [0.19, -0.26, -2.22]]}, {"site": "O6", "mean": -1.94, "tensor": [[-2.51, -0.2, -0.27], [-0.02, -1.62, -0.17], [-0.21, -0.19, -1.67]]}]}, "structure": {"cell": {"a": 15.5, "b": 11.626, "c": 5.178, "beta": 108.96}, "sites": [["Sr", "2a", 0, 0, 0], ["Sr", "4i", 0.2746, 0, 0.2929], ["Pt", "2b", 0, 0.5, 0], ["Ga", "4h", 0, 0.3664, 0.5], ["Ga", "8j", 0.1386, 0.283, 0.1673], ["Ga", "8j", 0.1424, 0.136, 0.6543], ["O", "4i", 0.0946, 0, 0.4933], ["O", "4i", 0.4327, 0, 0.5993], ["O", "8j", 0.0756, 0.3813, 0.8865], ["O", "8j", 0.08, 0.2522, 0.4223], ["O", "8j", 0.1409, 0.1404, 0.009], ["O", "8j", 0.2406, 0.3627, 0.3498]], "relaxed_in": "r²SCAN", "starting_structure": "a guess, made by putting other elements into another crystal's structure, and relaxing or resizing it with learned potentials"}, "ground_state": {"method": "r²SCAN", "program": "dft", "energy_above_hull_meV_per_atom": 0, "magnetic_order": "none"}, "run_times": {"this_property": ["HSE06 single point (34 atoms, 12 k-points): 15 s on 16 vCPUs (AMD EPYC).", "HSE06 DFPT permittivity and Born charges with their ground state (34 atoms, 12 k-points, further k-points of its own for the field's response): 2.1 min on 32 vCPUs (Intel Xeon).", "Together these used 71 vCPU-minutes."]}}